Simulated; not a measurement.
{"what": "the Si 2p XPS line at a defect", "defect": "a vacancy of Si", "place": "3.4 Å into the Si from interface 1, the (001) interface of Si₀.₇₅Ge₀.₂₅ under Si", "stack": "Si₀.₇₅Ge₀.₂₅ on Si(001)", "series": ["XPS lines: the Si vacancy in a stack of Si₀.₇₅Ge₀.₂₅ on Si(001), by its depth at interface 1, the (001) interface of Si₀.₇₅Ge₀.₂₅ under Si"], "model": "The clean cell has 240 atoms and is 12.2 × 12.2 Å in the plane. It repeats 17 Å of Si₀.₇₅Ge₀.₂₅ and 16 Å of Si, with no vacuum. The cell is a coherent (001) superlattice of 17 Å of Si₀.₇₅Ge₀.₂₅ and 16 Å of Si, with Si's r²SCAN lattice constant in the plane (a = 5.444 Å). The Si₀.₇₅Ge₀.₂₅ is compressed by 0.9%. The alloy is quasi-random, with nearly its mean composition in each plane, and its band edges are those of a small cell that was chosen to match larger random ones'. It was built from the ideal lattices, and r²SCAN relaxed its atoms and, with the alloy ordered, its period.", "method": "XPS binding energies by ΔSCF in VASP 6.6.1, with plane waves to 420 eV and PAW potentials, in the screened hybrid HSE06, the meta-GGA r²SCAN and the GGA PBEsol, each self-consistent. A binding energy is the total energy with one core electron taken from one atom, less the ground state's, with the atoms held. The valence electrons relax about the hole. The hole is spherical and has no spin, and the other core electrons are frozen, so there are no multiplets, spin–orbit splittings, satellites or widths. The structures were relaxed beforehand in our DFT code's HSE06. The runs have the one k-point (¼, ¼, ¼). The electron leaves the cell, and the hole's periodic images are removed by this study's own solution of Komsa and Pasquarello's model, with the layers' calculated optical permittivities. That leaves a lone hole at its nearest interface, with the thick layer on each side going on for ever, and with any layer of under 8.5 Å between them as it is. No layer has free carriers. The defect has the lowest form that a search found near its site, from starts that were built by rule or proposed by learned potentials. It's named as it was built, and its bonds show what it became. Only a few of the added and near atoms have a hole. Most near ones were picked for a bond to an added atom or for the largest change of their potential in our DFT code, so they aren't typical. Each charge has the spin that a search for lower electronic states found in our DFT code, and keeps it with the hole. Of the charges that stayed at the defect, those given are up to three that HSE06 has lowest as the Fermi level crosses the gap of Si₀.₇₅Ge₀.₂₅, with the one at its top, and the neutral one of a bare O vacancy. None under −4 was tried, and those over +4 only for some impurities and added protons. The defect's own images are removed by that model too, with static permittivities, and its cell is lined up with the clean stack at the far atoms. The PAW files are Ge_d_GW and Si_GW. VASP's warning from BRMIX comes once, as a charged cell's run starts from neutral atoms' densities, and is harmless there. Where mixing didn't settle, a run went on by direct minimisation, and any error from FEXCP is that first try's.", "known_errors": "Against measurements, this study's HSE06 values (r²SCAN's at metals) were off on average by 0.32 eV (28.4%) in 55 shifts of atoms at interfaces or defects (with the right sign in 50 of the 51 of 0.3 eV or more), 0.33 eV (12.1%) in 16 shifts between layers (with the right sign in 16 of the 16 of 0.3 eV or more) and 0.42 eV (42% of a typical shift of 1 eV) in 38 lines counted from another element's or from a metal's Fermi level. Our marks are 25% with nine right signs in ten for each of the first two groups, and 0.5 eV for the third. By those, the first misses. Without GeO₂'s values, whose miss led us to change Ge's PAW file, the first group was 0.29 eV (26.6%) off, and the first misses. 49 more measured values have no calculated one. A measured peak's assignment to a bonding is itself often inferred, and some were measured on another shell, as Ga's and Ge's 3d. Of the shifts in the first two groups, Si's 36 were 0.20 eV (10.8%) off. As a test of the frozen core, HSE06's shifts between gas molecules were set against all-electron ΔSCF in PySCF: Si 2p was, on average over 5 shifts, 0.26 eV (12%) too large. In r²SCAN, a cell of twice the area moved six shifts in three clean stacks by up to 0.04 eV (4% of a shift of 1 eV), and a 4 × 4 mesh of k-points by up to 0.01. A shift between two layers includes this model's interface dipole. Its error can only be judged from the band offsets, which have the functional's own error too. In our DFT code's HSE06 its barrier for holes from Si₀.₇₅Ge₀.₂₅ into Si, as a mean over its interfaces, is 0.04 eV (21%) over the median of 4 laboratories' measurements. Over this study's defects the size checks average 0.02, 0.03 and 0.07 eV at charges 0, ±1 and ±2 (about 9, 3 and 6% of the initial-state changes), though far-reaching forms have none. At ±3 and ±4, where few have one, the correction for the defect's images averages 0.4 eV (25%). No higher charge has one, so those are the least sure. ", "notes": ["In HSE06, r²SCAN and PBEsol the hole on Si140 in charge −1 moves the unpaired electrons among the defect's atoms, which is counted in its screening, though sudden photoemission need not do that.", "An unpaired electron splits the lines of the atoms that it lies on, and the values are of the mean."], "conventions": "A shift is positive where the binding energy is higher, and counts from a layer's mean line in the clean stack: Si 2p from that of the Si₀.₇₅Ge₀.₂₅. A mean line is that of the layer's regular inner atoms, with their mean initial state and the mean screening of up to three of them. A shift's initial-state part is that of the core's Kohn–Sham level in the ground state, and its final-state part is the rest, which comes from how the hole is screened. Each binding energy is calculated as a difference from the same line in a gas, and put on an absolute scale by the measured Si 2p at 107.3 eV in SiH₄ (as given in Ozaki, arXiv:1607.05544, 2016). A shift uses no measured value. The valence edge of Si₀.₇₅Ge₀.₂₅ is its bulk's, at the layer's middle in the clean stack, in each functional's own bands, and a crystal's includes spin–orbit coupling. Its distance from this cell's last filled level is our DFT code's, with r²SCAN's for PBEsol. A measurement from the Fermi level is higher by that level's height over the edge. An IAO charge is an atom's charge in our DFT code's intrinsic atomic orbitals, in HSE06, without the hole. Atoms keep their numbers in the clean stack. A depth counts from the plane that divides two layers, which an interface's own atoms can lie on either side of. Interface 1 is the (001) interface of Si₀.₇₅Ge₀.₂₅ under Si. Interface 2 is the (001) interface of Si under Si₀.₇₅Ge₀.₂₅. Added atoms follow the last. A change is an atom's binding energy with the defect, less its own in the clean stack. Places in Å count from the defect's centre, with z across the layers. A size check is what a cell of twice the area, relaxed again, would add to a line's initial-state part, going by the potential at that atom in our DFT code's HSE06. The values don't include it.", "mean_lines_of_the_clean_stack": [{"line": "Si 2p", "layer": "Si₀.₇₅Ge₀.₂₅", "inner_atoms": 60, "of_which_a_hole_counts_in_the_mean": 1, "shift_eV": "the zero", "Si 2p binding energy from the valence edge of Si₀.₇₅Ge₀.₂₅, eV": {"HSE06": 99.37, "r²SCAN": 99.5, "PBEsol": 99.82}, "standard_deviation_of_their_initial_state_shifts_in_PBEsol_eV": 0.05, "slope_of_the_layer's_initial_state_shifts_along_z_in_PBEsol_eV_per_nm": 0.0, "part of the line that is screening by the other layers, in the continuum model, eV": 0.0}, {"line": "Si 2p", "layer": "Si", "inner_atoms": 80, "of_which_a_hole_counts_in_the_mean": 1, "shift_eV": {"HSE06": 0.0, "r²SCAN": 0.0, "PBEsol": 0.0}, "Si 2p binding energy from the valence edge of Si₀.₇₅Ge₀.₂₅, eV": {"HSE06": 99.37, "r²SCAN": 99.5, "PBEsol": 99.81}, "standard_deviation_of_their_initial_state_shifts_in_PBEsol_eV": 0.0, "slope_of_the_layer's_initial_state_shifts_along_z_in_PBEsol_eV_per_nm": 0.0, "part of the line that is screening by the other layers, in the continuum model, eV": 0.0}], "the_same_atoms_in_the_clean_stack": [{"atom": "Si140", "place": "2.0 Å into the Si from interface 1", "bonds_angstrom": {"Si130": 2.354, "Si150": 2.355, "Si145": 2.359, "Si125": 2.362}, "iao_charge": 0.0, "Si 2p shift, eV": {"HSE06": 0.01, "r²SCAN": 0.0, "PBEsol": 0.0}, "parts_of_PBEsol's_shift_eV": {"initial_state": -0.03, "final_state": 0.03}}, {"atom": "Si147", "place": "3.4 Å into the Si from interface 1", "bonds_angstrom": {"Si158": 2.356, "Si137": 2.357, "Si135": 2.358, "Si154": 2.359}, "iao_charge": 0.0, "Si 2p shift, eV": {"HSE06": 0.0, "r²SCAN": 0.0, "PBEsol": 0.0}, "parts_of_PBEsol's_shift_eV": {"initial_state": -0.03, "final_state": 0.03}}], "with_the_defect": [{"charge": "0", "net_spin_moment_mu_B": 0, "Fermi levels at which our DFT code's HSE06 has it lowest of the charges that stayed at the defect, in eV over the valence edge of Si₀.₇₅Ge₀.₂₅ where that layer comes nearest, in a gap of 0.91 eV": [0.0, 0.46], "place": "3.4 Å into the Si from interface 1", "atoms_with_a_hole": [{"atom": "Si140", "which": "2.1 Å from the defect's centre", "place": "2.4 Å into the Si from interface 1", "bonds_angstrom": {"Si150": 2.354, "Si130": 2.355, "Si125": 2.508}, "bond_angles_degrees": [100, 101, 107], "iao_charge": -0.02, "Si 2p shift, eV": {"HSE06": 0.04, "r²SCAN": -0.09, "PBEsol": -0.08}, "parts_of_PBEsol's_shift_eV": {"initial_state": 0.37, "final_state": -0.45}, "change_eV": {"HSE06": 0.03, "r²SCAN": -0.09, "PBEsol": -0.09}, "parts_of_PBEsol's_change_eV": {"initial_state": 0.39, "final_state": -0.48}, "size_check_eV": 0.0}, {"atom": "Si147", "which": "3.8 Å from the defect's centre", "place": "3.4 Å into the Si from interface 1", "bonds_angstrom": {"Si158": 2.34, "Si154": 2.353, "Si135": 2.358, "Si137": 2.361}, "iao_charge": 0.0, "Si 2p shift, eV": {"HSE06": -0.14, "r²SCAN": -0.17, "PBEsol": -0.17}, "parts_of_PBEsol's_shift_eV": {"initial_state": -0.14, "final_state": -0.03}, "change_eV": {"HSE06": -0.15, "r²SCAN": -0.17, "PBEsol": -0.17}, "parts_of_PBEsol's_change_eV": {"initial_state": -0.11, "final_state": -0.06}, "size_check_eV": 0.01}], "near_atoms_angstrom": {"Si135": [-1.74, -0.3, -1.04], "Si140": [1.73, 0.32, -1.05], "Si160": [0.79, -1.59, 1.05], "Si155": [-0.8, 1.59, 1.05], "Si124": [-1.18, -2.26, -2.49], "Si165": [1.09, 2.29, 2.52], "Si125": [1.15, 2.26, -2.52], "Si164": [-1.1, -2.29, 2.52], "Si170": [2.45, -1.22, 2.67], "Si150": [3.65, 1.17, 0.03], "Si128": [-2.46, 1.25, -2.66], "Si168": [-2.46, 1.22, 2.68], "Si147": [-3.66, -1.16, 0.03], "Si130": [2.49, -1.25, -2.64], "Si149": [1.27, -3.64, -0.01], "Si148": [-1.29, 3.63, -0.01], "Si180": [1.8, 0.6, 4.01]}, "PBEsol's initial-state changes of the near atoms' lines, with no hole, eV": {"Si135 2p": 0.39, "Si140 2p": 0.39, "Si160 2p": 0.35, "Si155 2p": 0.33, "Si124 2p": 0.22, "Si165 2p": 0.2, "Si125 2p": 0.21, "Si164 2p": 0.2, "Si170 2p": -0.11, "Si150 2p": -0.1, "Si128 2p": -0.1, "Si168 2p": -0.12, "Si147 2p": -0.11, "Si130 2p": -0.1, "Si149 2p": -0.11, "Si148 2p": -0.11, "Si180 2p": -0.05}}, {"charge": "−1", "net_spin_moment_mu_B": 1, "hirshfeld_spins_in_dft's_HSE06": {"Si140": 0.24, "Si160": 0.21}, "Fermi levels at which our DFT code's HSE06 has it lowest of the charges that stayed at the defect, in eV over the valence edge of Si₀.₇₅Ge₀.₂₅ where that layer comes nearest, in a gap of 0.91 eV": [0.47, 0.61], "place": "3.4 Å into the Si from interface 1", "atoms_with_a_hole": [{"atom": "Si140", "which": "2.1 Å from the defect's centre", "place": "2.2 Å into the Si from interface 1", "bonds_angstrom": {"Si130": 2.346, "Si150": 2.348, "Si125": 2.405}, "bond_angles_degrees": [103, 104, 105], "iao_charge": -0.15, "Si 2p shift, eV": {"HSE06": -1.0, "r²SCAN": -0.99, "PBEsol": -0.83}, "parts_of_PBEsol's_shift_eV": {"initial_state": -0.43, "final_state": -0.4}, "change_eV": {"HSE06": -1.01, "r²SCAN": -1.0, "PBEsol": -0.83}, "parts_of_PBEsol's_change_eV": {"initial_state": -0.4, "final_state": -0.43}, "size_check_eV": -0.03}, {"atom": "Si147", "which": "3.8 Å from the defect's centre", "place": "3.4 Å into the Si from interface 1", "bonds_angstrom": {"Si158": 2.339, "Si154": 2.365, "Si137": 2.37, "Si135": 2.385}, "iao_charge": -0.02, "Si 2p shift, eV": {"HSE06": -0.37, "r²SCAN": -0.37, "PBEsol": -0.33}, "parts_of_PBEsol's_shift_eV": {"initial_state": -0.29, "final_state": -0.04}, "change_eV": {"HSE06": -0.37, "r²SCAN": -0.37, "PBEsol": -0.33}, "parts_of_PBEsol's_change_eV": {"initial_state": -0.26, "final_state": -0.07}, "size_check_eV": 0.0}], "near_atoms_angstrom": {"Si135": [-1.65, -0.25, -0.96], "Si155": [-0.81, 1.51, 0.99], "Si160": [0.61, -1.67, 1.18], "Si140": [1.7, 0.5, -1.21], "Si124": [-1.15, -2.22, -2.45], "Si165": [1.08, 2.24, 2.49], "Si164": [-1.15, -2.41, 2.63], "Si125": [1.22, 2.38, -2.64], "Si128": [-2.41, 1.26, -2.64], "Si147": [-3.61, -1.16, 0.04], "Si170": [2.39, -1.27, 2.67], "Si150": [3.62, 1.18, -0.03], "Si168": [-2.46, 1.18, 2.66], "Si130": [2.5, -1.17, -2.64], "Si148": [-1.26, 3.61, -0.02], "Si149": [1.25, -3.63, 0.05], "Si180": [1.78, 0.57, 4.01]}, "PBEsol's initial-state changes of the near atoms' lines, with no hole, eV": {"Si135 2p": 0.32, "Si155 2p": 0.23, "Si160 2p": -0.45, "Si140 2p": -0.4, "Si124 2p": 0.06, "Si165 2p": 0.06, "Si164 2p": -0.26, "Si125 2p": -0.25, "Si128 2p": -0.27, "Si147 2p": -0.26, "Si170 2p": -0.35, "Si150 2p": -0.33, "Si168 2p": -0.28, "Si130 2p": -0.34, "Si148 2p": -0.28, "Si149 2p": -0.34, "Si180 2p": -0.24}}, {"charge": "−2", "net_spin_moment_mu_B": 0, "Fermi levels at which our DFT code's HSE06 has it lowest of the charges that stayed at the defect, in eV over the valence edge of Si₀.₇₅Ge₀.₂₅ where that layer comes nearest, in a gap of 0.91 eV": [0.61, 0.91], "place": "3.4 Å into the Si from interface 1", "new_bonds_angstrom": {"Si135–Si155": 2.63}, "broken_bonds_angstrom": {"Si135–Si147": 2.66}, "atoms_with_a_hole": [{"atom": "Si140", "which": "2.1 Å from the defect's centre", "place": "2.0 Å into the Si from interface 1", "bonds_angstrom": {"Si130": 2.355, "Si125": 2.363, "Si150": 2.426}, "bond_angles_degrees": [99, 101, 108], "iao_charge": -0.11, "Si 2p shift, eV": {"HSE06": -0.92, "r²SCAN": -0.91, "PBEsol": -0.78}, "parts_of_PBEsol's_shift_eV": {"initial_state": -0.61, "final_state": -0.17}, "change_eV": {"HSE06": -0.93, "r²SCAN": -0.91, "PBEsol": -0.78}, "parts_of_PBEsol's_change_eV": {"initial_state": -0.59, "final_state": -0.19}, "size_check_eV": 0.03}, {"atom": "Si147", "which": "3.5 Å from the defect's centre", "place": "3.4 Å into the Si from interface 1", "bonds_angstrom": {"Si158": 2.357, "Si154": 2.359, "Si137": 2.429}, "bond_angles_degrees": [100, 101, 108], "iao_charge": -0.11, "Si 2p shift, eV": {"HSE06": -0.89, "r²SCAN": -0.88, "PBEsol": -0.75}, "parts_of_PBEsol's_shift_eV": {"initial_state": -0.58, "final_state": -0.17}, "change_eV": {"HSE06": -0.89, "r²SCAN": -0.87, "PBEsol": -0.74}, "parts_of_PBEsol's_change_eV": {"initial_state": -0.55, "final_state": -0.19}, "size_check_eV": 0.01}], "near_atoms_angstrom": {"Si135": [-0.92, -0.3, -0.68], "Si155": [-0.77, 1.61, 1.12], "Si160": [0.37, -1.75, 1.12], "Si140": [1.53, 0.51, -1.38], "Si124": [-1.1, -2.23, -2.45], "Si128": [-2.22, 1.14, -2.48], "Si147": [-3.36, -1.11, 0.02], "Si165": [1.06, 2.32, 2.56], "Si170": [2.26, -1.23, 2.56], "Si150": [3.47, 1.15, -0.08], "Si149": [1.22, -3.65, 0.02], "Si148": [-1.27, 3.63, 0.01], "Si125": [1.23, 2.43, -2.73], "Si164": [-1.23, -2.47, 2.69], "Si168": [-2.49, 1.22, 2.69], "Si130": [2.51, -1.18, -2.69], "Si180": [1.75, 0.58, 3.99]}, "PBEsol's initial-state changes of the near atoms' lines, with no hole, eV": {"Si135 2p": 0.44, "Si155 2p": -0.51, "Si160 2p": -0.57, "Si140 2p": -0.59, "Si124 2p": -0.49, "Si128 2p": -0.57, "Si147 2p": -0.55, "Si165 2p": -0.26, "Si170 2p": -0.29, "Si150 2p": -0.3, "Si149 2p": -0.51, "Si148 2p": -0.52, "Si125 2p": -0.58, "Si164 2p": -0.56, "Si168 2p": -0.53, "Si130 2p": -0.56, "Si180 2p": -0.38}}], "agreement_of_the_functionals_on_the_changes": {"margin": 0.1, "all methods": {"on_each_atom's_sign": {"agree": 5, "disagree": 0, "too_close_to_tell": 1}, "on_each_pair's_order": {"agree": 11, "disagree": 0, "too_close_to_tell": 4}}, "r²SCAN against HSE06": {"on_each_atom's_sign": {"agree": 5, "disagree": 0, "too_close_to_tell": 1}, "on_each_pair's_order": {"agree": 12, "disagree": 0, "too_close_to_tell": 3}, "mean_difference": -0.015, "mean_absolute_difference_as_percent_of_the_mean_size": 5.6, "mean_absolute_difference_in_changes_between_atoms_as_percent_of_their_mean_size": 10.3}, "PBEsol against HSE06": {"on_each_atom's_sign": {"agree": 5, "disagree": 0, "too_close_to_tell": 1}, "on_each_pair's_order": {"agree": 11, "disagree": 0, "too_close_to_tell": 4}, "mean_difference": 0.0633, "mean_absolute_difference_as_percent_of_the_mean_size": 19.5, "mean_absolute_difference_in_changes_between_atoms_as_percent_of_their_mean_size": 26.3}}, "median minutes for one hole on 32 CPUs, with each functional starting from the last one's orbitals": {"PBEsol": 4.1, "r²SCAN": 6.6, "HSE06": 29.3}, "run_times": ["single points of the ground state in VASP, in PBEsol, then r²SCAN, then HSE06, 4 runs (239 to 240 atoms): 2,640 to 5,755 s each on 32 vCPUs (AMD EPYC, Intel Xeon).", "single points with a core hole in VASP, in PBEsol, then r²SCAN, then HSE06, 10 runs (239 to 240 atoms): 1,907 to 4,519 s each on 32 vCPUs (AMD EPYC, Intel Xeon).", "single points with a core hole in VASP, in PBEsol, then r²SCAN (239 atoms): 1,111 s on 32 vCPUs (AMD EPYC)."]}